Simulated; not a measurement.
{"formula": "Sc2HfPt3Ge3", "space_group": "Amm2", "property": "orbital make-up of the electronic states", "method": {"name": "r²SCAN, with Löwdin's projections of the states", "program": "our DFT code", "known_error": "In our tests on 61 crystals, our DFT code and VASP agreed within 0.05 eV on a centre and 1 point on a share nine times in ten, but another choice of orbitals often changes a share by 10 to 60% of itself, and typically moves a centre by 0.1 eV, or by 0.3 for an early metal's d and 0.7 for a metal's p."}, "notes": ["Our DFT code projects the states on free atoms' orbitals, made orthogonal by Löwdin's method, and our own script averages over energy, so counts and shares are approximate.", "A shell's centre is the mean energy of the middle 80% of its filled states, over all its element's atoms, and its marks are the means around their 10% and 90% points. Its count includes its share of the bonds, so a formally empty shell has one too.", "Energies are from the Fermi level, and states are counted down to −12 eV, or −17 for Sc 3d, Hf 5d, Ge 4s and Ge 4p. A shell may have gaps between its marks, so its centre is a mean and needn't be a level. Weight in a distant band can pull a mark far out, and the centre too.", "Densities of states are of both spins, and are converged to about 5%, except beside narrow peaks and in dips. Those at the Fermi level are averaged over about 0.1 eV, so beside a steep edge they take in its tail.", "The rest of the states lies in shells that aren't named, such as most elements' outer s, or in no orbital, as between the atoms. Most metals' empty p shells aren't projected on, so their neighbours' counts and shares take in part of that weight.", "The d shell of Sc is wide enough to take in part of the neighbours' states, so its weight in the filled states and at the Fermi level can be too high.", "These states are calculated without spin–orbit coupling, which would split Hf 5d and Pt 5d."], "structure": {"cell": {"a": 3.989, "b": 11.494, "c": 6.659}, "sites": [["Sc", "4d", 0, 0.2116, 0], ["Hf", "2a", 0, 0, 0.3631], ["Pt", "2b", 0.5, 0, 0.04], ["Pt", "4e", 0.5, 0.1278, 0.662], ["Ge", "2a", 0, 0, 0.7843], ["Ge", "4e", 0.5, 0.1663, 0.2895]], "relaxed_in": "r²SCAN", "starting_structure": "a calculated one from the Open Quantum Materials Database"}, "values": {"filled_shells": {"Sc 3d": {"electrons_per_atom": 1.9, "centre_eV": -2.49, "lower_mark_eV": -6.9, "upper_mark_eV": -0.4}, "Hf 5d": {"electrons_per_atom": 3.1, "centre_eV": -2.86, "lower_mark_eV": -7.7, "upper_mark_eV": -0.4}, "Pt 5d": {"electrons_per_atom": 9.0, "centre_eV": -4.09, "lower_mark_eV": -6.0, "upper_mark_eV": -1.9}, "Ge 4s": {"electrons_per_atom": 1.4, "centre_eV": -9.72, "lower_mark_eV": -11.1, "upper_mark_eV": -3.9}, "Ge 4p": {"electrons_per_atom": 3.2, "centre_eV": -3.9, "lower_mark_eV": -6.5, "upper_mark_eV": -1.0}}, "states_at_the_fermi_level_per_eV_per_atom": 0.59, "mean_states_per_eV_per_atom_in_ranges_from_the_fermi_level": {"−1.5 to 0 eV": 0.46, "−0.3 to 0 eV": 0.5, "0 to 0.3 eV": 0.54, "0 to 1.5 eV": 0.48}, "shares_at_the_fermi_level_percent": {"Pt 5d": 27, "Sc 3d": 24, "Hf 5d": 21, "Ge 4p": 19, "Ge 4s": 2, "the rest": 6}, "states_at_the_fermi_level_per_eV_per_atom_of_its_element": {"Sc 3d": 0.65, "Hf 5d": 1.13, "Pt 5d": 0.49, "Ge 4s": 0.039, "Ge 4p": 0.34}}, "ground_state": {"method": "r²SCAN", "program": "our DFT code", "energy_above_hull_meV_per_atom": 85, "magnetic_order": "none"}, "notes_on_the_results": {"notes": ["Within 1.5 eV of the Fermi level the density of states, per eV and atom and averaged over about 0.1 eV, is highest (0.96) at +1.40 eV. Within 1.5 eV of the Fermi level it is lowest (0.26) at +0.45 eV."]}, "run_times": {"this_property": ["Our DFT code, r²SCAN single point with density of states (9 atoms, 324 k-points, 2,448-point k-mesh for the density of states): 46 s on 16 vCPUs (AMD EPYC)."]}}